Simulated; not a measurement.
{"formula": "ZnCoCm2O6", "space_group": "R-3", "property": "Bader charges", "method": {"name": "r²SCAN+U (U = 2.3 eV on Co), with Bader's analysis of the density", "program": "our DFT code", "known_error": "In our tests on over 100 crystals, our DFT code's and VASP's mean charges of an element differed by 0.01 e in the median, and by about 0.3 e at most, in perchlorates, where our DFT code's match a calculation with all the electrons."}, "notes": ["A Bader charge is not an oxidation state: in a salt it's usually smaller, and in an alloy it also counts how the atoms share the space.", "Our own script averages the atoms' charges, and gives any maximum of the density on a bond between two like atoms of a non-metal or metalloid to those atoms.", "The values leave out spin–orbit coupling.", "The remaining notes are on the crystal's structure and ground state.", "Nearly all the compounds of Cm from which the hull is built are copies of like elements' compounds, so a missing competing phase is likelier than usual.", "In our tests on oxides, the gap in r²SCAN with a U missed measured ones by 0.5 eV on average, and was about as often too wide as too narrow.", "With spin–orbit coupling a gap in r²SCAN+U is usually too narrow, so it needn't be nearer the real one than the gap without.", "r²SCAN+U can choose the wrong magnetic order, or give one to a crystal that really has none."], "structure": {"cell": {"a": 5.507, "c": 12.837}, "sites": [["Zn", "3a", 0, 0, 0], ["Co", "3b", 0, 0, 0.5], ["Cm", "6c", 0, 0, 0.2536], ["O", "18f", 0.0193, 0.4315, 0.2491]], "relaxed_in": "r²SCAN+U (U = 2.3 eV on Co)", "starting_structure": "a guess, made by putting other elements into another crystal's structure, with its cell estimated from like compounds, by learned potentials and a fit to DFT's volumes"}, "values": {"mean_charges_e": {"Zn": 1.4, "Co": 1.66, "Cm": 2.13, "O": -1.22}, "mean_basin_volumes_Å3": {"Zn": 7.8, "Co": 6.5, "Cm": 16.2, "O": 10.9}}, "ground_state": {"method": "r²SCAN+U", "program": "our DFT code", "energy_above_hull_meV_per_atom": 78, "magnetic_order": "antiferromagnetic"}, "run_times": {"this_property": ["Our DFT code, r²SCAN+U single point with Bader charges (20 atoms, 200 k-points, spin-polarised): 60 s on 16 vCPUs (Intel Xeon)."]}}